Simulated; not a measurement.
{"formula": "MgAg2Zn4", "space_group": "Cm", "property": "Bader charges", "method": {"name": "r²SCAN, with Bader's analysis of the density", "program": "our DFT code", "known_error": "In our tests on over 100 crystals, our DFT code's and VASP's mean charges of an element differed by 0.01 e in the median, and by about 0.3 e at most, in perchlorates, where our DFT code's match a calculation with all the electrons."}, "notes": ["Sites are numbered by element in the order of the structure's list, and are given only where an element's atoms differ by 0.05 e or more.", "A Bader charge is not an oxidation state: in a salt it's usually smaller, and in an alloy it also counts how the atoms share the space.", "Our own script averages the atoms' charges, and gives any maximum of the density on a bond between two like atoms of a non-metal or metalloid to those atoms.", "Electrons between the atoms, as in an electride, count as an atom's unless the density has a maximum there."], "structure": {"cell": {"a": 13.508, "b": 5.638, "c": 6.612, "beta": 117.39}, "sites": [["Mg", "2a", 0, 0, 0], ["Mg", "2a", 0.3005, 0, 0.7362], ["Ag", "2a", 0.068, 0, 0.4641], ["Ag", "2a", 0.339, 0, 0.1868], ["Ag", "2a", 0.5252, 0, 0.9904], ["Ag", "2a", 0.779, 0, 0.7015], ["Zn", "2a", 0.5591, 0, 0.4356], ["Zn", "2a", 0.8332, 0, 0.172], ["Zn", "4b", 0.1576, 0.249, 0.8669], ["Zn", "4b", 0.1964, 0.2458, 0.3061], ["Zn", "4b", 0.4285, 0.2548, 0.5778]], "relaxed_in": "r²SCAN", "starting_structure": "a calculated one from the Alexandria database"}, "values": {"mean_charges_e": {"Mg": 1.56, "Ag": -0.71, "Zn": -0.03}, "charges_of_unlike_sites_e": {"Ag1": -0.66, "Ag2": -0.48, "Ag3": -0.86, "Ag4": -0.85, "Zn1": 0.2, "Zn2": 0.04, "Zn3": -0.05, "Zn4": -0.09, "Zn5": -0.12}, "mean_basin_volumes_Å3": {"Mg": 6.2, "Ag": 21.7, "Zn": 15.6}}, "ground_state": {"method": "r²SCAN", "program": "our DFT code", "energy_above_hull_meV_per_atom": 64, "magnetic_order": "none"}, "notes_on_the_results": {"notes": ["The remaining notes are on the crystal's structure and ground state.", "The crystal's relaxation began in space group P1 with 14 atoms in the primitive cell, and ended within 0.03 Å of the higher symmetry of space group Cm."]}, "run_times": {"this_property": ["Our DFT code, r²SCAN single point with Bader charges (14 atoms, 448 k-points): 76 s on 16 vCPUs (AMD EPYC)."]}}